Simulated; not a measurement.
{"formula": "Y2Ag2Sn", "space_group": "P4/mbm", "property": "optical response and colour of a metal", "method": {"name": "r²SCAN", "program": "dft", "known_error": "In our tests on 21 metals, its reflectance near 633 nm missed the measured one by 4 percentage points in the median, but by 19 to 28 in copper, TiN and AuAl₂, and in an earlier test by 38 in VN."}, "notes": ["The spectrum is that of independent particles, without local fields or spin–orbit coupling. The free electrons' damping isn't calculated, but taken as 0.1 eV. The transitions between bands are smeared by 0.1 eV, and their lifetimes, which would smooth peaks and dips, are left out.", "A reflectance is a flat surface's at normal incidence, and the colour is that of its mirror reflection in daylight. They and ε are means over polarisations. The film is free-standing and has that mean ε, and the sunlight is AM1.5G. The sphere is far smaller than the wavelength, and a value for a range is a mean over photon energy. The dip is the lowest clear local minimum from 390 to 750 nm, and its place is only rough.", "r²SCAN puts the filled d bands of Ag too high, so any transitions from them begin too low, in a true metal by some tenths of an eV.", "The lowest plasmon is taken as the first energy at which ε₁ rises through zero with an ε₂ under 2, or under 5 if that zero is sharp. The strongest peak of energy loss can lie far higher. Over 8 eV ε₁ often grazes zero, so the plasmon can be many eV wide, and another zero could have counted. Its energy hasn't been tested against measurement."], "structure": {"cell": {"a": 7.782, "c": 3.922}, "sites": [["Y", "4g", 0.1719, 0.6719, 0], ["Ag", "4h", 0.3744, 0.8744, 0.5], ["Sn", "2b", 0, 0, 0.5]], "relaxed_in": "r²SCAN", "starting_structure": "a calculated one from the Alexandria database"}, "values": {"unscreened_plasma_energy_of_free_electrons_eV": 3.89, "least_unscreened_plasma_energy_over_polarisations_eV": 2.66, "polarisation_of_plasmon_and_onset": "along c", "lowest_plasmon_eV": 11.84, "interband_onset_eV": null, "reflectance_percent": {"450 nm": 54, "550 nm": 54, "633 nm": 53, "650 nm": 52}, "permittivity_at_633_nm": {"ε1": 3.5, "ε2": 18}, "dip_in_reflectance": {"wavelength_nm": 500, "reflectance_percent": 49}, "interband_ε2": {"0.5 eV": 40, "0.75 eV": 31, "1 eV": 39, "1.25 eV": 32, "1.5 eV": 20, "2 eV": 19, "3 eV": 14, "5 eV": 4.9}, "colour_CIELAB": {"L*": 78, "a*": 2, "b*": 0, "C*": 2}, "sunlight_absorbed_by_an_opaque_piece_percent": 40, "daylight_through_a_10_nm_film_percent": 24, "width_of_hyperbolic_range_eV": 0.0, "absorption_of_a_small_sphere_in_water_um2_per_um3": {"400 to 700 nm": 17, "700 to 1350 nm": 5.0}, "mean_interband_ε2_from_800_to_2500_nm": 32}, "ground_state": {"method": "r²SCAN", "program": "dft", "energy_above_hull_meV_per_atom": 88, "magnetic_order": "none"}, "notes_on_the_results": {"notes": ["The free electrons' plasma energy is 3.89 eV (2.7 across c and 5.6 along c). The plasmon is given for light polarised along c, where the crystal conducts best. That polarisation's ε₁ first rises through zero at 2.58 eV, but with an ε₂ of 9.6 that is too damped to count as a plasmon. The lowest zero that is sharp, or has little loss, is the plasmon at 11.84 eV.", "Up to 8 eV, the mean ε₂ of the transitions between bands has local peaks of 40 at 1.0 eV, 20 at 2.1 eV and 4.8 at 6.0 eV. For light polarised along c, the ε₂ of the transitions between bands is already over 1 at 0.3 eV, the lowest energy that is looked at, so no onset is given. A clear window, in which it stays under 1 just above the plasmon, is looked for only where the plasmon lies under 5 eV.", "At 633 nm, by axis, ε is 7.8 + 22i across c and −5.0 + 9.1i along c. Depending on the polarisation, it reflects 51% across c and 55% along c, a contrast of 4 points.", "The absorption of a small sphere of it in water has no strong, clear peak between 0.5 and 5 eV, but rises to 106 μm² per μm³ by 5 eV. The sphere's plasmon needs ε₁ near −3.5 and a small ε₂.", "From 6.09 eV to 7.07 eV, ε₁ is negative for one polarisation and positive for another, and that is the widest of several such stretches. But to count as hyperbolic it has to be larger in size than ε₂ in both, and no such range is 0.05 eV wide. Within that stretch it comes nearest at 6.36 eV, where ε is −1.5 + 4.8i across c and 0.54 + 3.4i along c."]}, "run_times": {"this_property": ["r²SCAN single point with independent-particle optics (10 atoms, 252 k-points, 63-point k-mesh for the optics, 163 bands, k·p interpolation between the k-points): 58 s on 4 vCPUs (AMD EPYC)."]}}